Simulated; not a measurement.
{"formula": "K2Cu2HfSe4", "space_group": "C2/m", "property": "effective masses", "method": {"name": "r²SCAN without spin–orbit coupling or phonons, as the bare bands' conductivity masses, averaged over each edge's carriers at 300 K", "program": "The DFT code and BoltzTraP2 26.3.1"}, "notes": ["A carrier's mass is the harmonic mean over directions.", "The distance to the next band is the least at one k-point, among the states within 0.1 eV of the edge.", "The remaining notes are on the crystal's structure and ground state.", "r²SCAN puts Cu's and Ag's filled d levels too high, so such a compound's gap is typically 0.6 to 1.1 eV too narrow, and can close."], "caution": "Some of these results are doubtful; see the notes after them.", "values": {"electron_mass_mₑ": 0.49, "electron_masses_by_direction_mₑ": {"along b": 0.22, "at 4° from c": 0.75, "at 4° from the normal to the bc plane": 3.6}, "electron_density_of_states_mass_mₑ": 0.72, "effective_density_of_conduction_states_at_300_K_per_cm3": 1.5e+19, "conduction_bottom_at": "Γ", "distance_to_the_next_conduction_band_eV": 1.36, "hole_mass_mₑ": 0.66, "hole_masses_by_direction_mₑ": {"along b": 0.28, "along a": 1.1, "normal to the ab plane": 39}, "hole_density_of_states_mass_mₑ": 1.5, "effective_density_of_valence_states_at_300_K_per_cm3": 4.8e+19, "valence_top_at": "Γ", "distance_to_the_next_valence_band_eV": 0.38}, "structure": {"cell": {"a": 14.486, "b": 3.936, "c": 7.763, "beta": 109.32}, "sites": [["K", "4i", 0.136, 0, 0.5659], ["Cu", "4i", 0.3156, 0, 0.0124], ["Hf", "2a", 0, 0, 0], ["Se", "4i", 0.1942, 0, 0.1828], ["Se", "4i", 0.4823, 0, 0.228]], "relaxed_in": "r²SCAN", "starting_structure": "a calculated one from the Alexandria database"}, "ground_state": {"method": "r²SCAN", "program": "dft", "energy_above_hull_meV_per_atom": 1, "magnetic_order": "none"}, "notes_on_the_results": {"notes": ["The gap of these bands, 0.10 eV, is well under HSE06's with spin–orbit coupling, 0.65, so a light band's mass is probably too light."], "on_the_method": {"known_error": "These bands' gap is far from HSE06's, which our tests don't cover, and a light band's mass can then be off by a factor of two or more."}}, "run_times": {"this_property": ["r²SCAN single point with band energies, 5 runs (9 atoms, 108 k-points): from 7 s (bands at 86 k-points) to 15 s (bands at 320 k-points) on 16 vCPUs (AMD EPYC), summing to 54 s.", "BoltzTraP2, band interpolation and Boltzmann transport (9 atoms, 3 bands, 509 irreducible k-points): 5 s on 4 vCPUs (Intel Xeon).", "Together these used 15 vCPU-minutes."]}}